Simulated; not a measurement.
{"step": "CHCHCCHCH2CHC* → CCHCH2CHCCHC* + H*", "face": "Pt(111)", "about": "Part of a network of reactions for the thermal atomic layer deposition of Pt on itself. The slab was cut from the crystal at rev-vdW-DF2's lattice (a = 3.954 Å), and is 6.8 Å thick, with its lowest 50% of atoms held. In rev-vdW-DF2's tests of this slab with Cl, CO and an adatom, a finer k-mesh than the energies' moved an energy of adsorption by up to 0.02 eV (1.5%), a wider cell (where the site was the same) by 0.03 eV (1.7%), and more held layers by 0.04 eV (2.7%), where the percentages are of those energies' mean size.", "method": "Plane-wave PAW DFT in our DFT code. rev-vdW-DF2 made the structures and vibrations, from starts that learned potentials proposed, and r²SCAN+rVV10, optB88-vdW and RPBE are single points on those structures. optB88-vdW is close kin to rev-vdW-DF2, so their agreement shows little, and RPBE has no dispersion, so it binds large fragments too weakly. A star marks what is adsorbed. Each fragment is alone in its cell on a clean face, where a film that grows is crowded and rough. Energies are electronic, with no zero-point energy unless they say so. The slab is Pt76, with its lowest 38 atoms held, in a cell of 1.29 nm² by 25 Å, with a dipole correction. Its k-mesh is 2×2 shifted for structures and 3×3 shifted for energies, which are extrapolated from a Gaussian smearing of 0.2 eV. Each energy had a search for lower electronic states. rev-vdW-DF2's also tested for a magnet, and the other methods have spin only where it found one. Wavenumbers are with the slab held still, so by the reduced mass the stretch of a bond to one of its atoms is too low, by up to about half where that atom is much the lighter. Reactants and products are each at their lowest found, and apart, from runs that aren't among those timed here. Atoms count as bonded within 1.22 times the sum of their covalent radii plus 0.1 Å, and hollows of different stacking aren't told apart.", "search": "The learned potential PET-MAD began 18 scans and 40 guesses with the bonds half made, and refined the lowest, which it also tried at 24 other places. Another learned potential climbed from 32 copies of the lowest tops. DFT tried 1 of the lowest paths, and a lower one may exist. Moves between sites and conformers are taken to be faster than the step. One calculator jumped between all these structures, which is the likely cause of any warning on its trajectory's energy.", "known_errors": ["Against 15 barriers of small molecules on Ru, Rh, Ir and NiAl, derived from measurements (three are those of functionals that match molecular beams, one of them RPBE), the mean absolute error was 0.41 eV (46% of the mean size) in rev-vdW-DF2, 0.50 (55%) in r²SCAN+rVV10, 0.35 (39%) in optB88-vdW and 0.16 (18%) in RPBE. On average rev-vdW-DF2 put the 7 from the gas 0.56 eV (77%) too low, the 5 splittings on the surface 0.29 eV (31%) too low and the 3 recombinations 0.28 eV (22%) too high. In rev-vdW-DF2, 29 differences between them of over 0.2 eV (0.87 on average) were 58% off, and 86% had the right sign. So rev-vdW-DF2 missed our pass mark (0.2 eV and 25%, with differences under 50% off and 85% right in sign). RPBE met it. Trends between faces are barely tested. No measured case had a halogen, a precursor or a large ligand, or was on Mo or a silicide.", "A random 162 steps were searched again on PET-MAD alone, about three times as hard and from another seed. In rev-vdW-DF2 its top was over 0.1 eV lower (about 14% of a typical barrier) in 24, and that much higher in 11. Only 10 of the lower ones were converged saddles that lead to the products, and those were at most 0.5 eV lower.", "As a test of the program alone, VASP made r²SCAN+rVV10 single points on the same structures for 1099 steps of smaller fragments without spin. Its barriers differed from our DFT code's by a mean 0.004 eV (0.6% of their mean size), and by at most 0.03."], "outcome": "The top is a saddle that was converged on DFT's forces, with a negative curvature along its mode. DFT relaxations from its two sides gave the structures before and after it. Those could stop at 0.05 eV/Å, so either may be a shelf and no true minimum.", "top_above_the_reactants_eV": {"rev-vdW-DF2": 0.85, "r²SCAN+rVV10": 0.75, "optB88-vdW": 0.96, "RPBE": 0.96, "range": "0.21 eV, 24% of their mean size (0.21 eV without RPBE)"}, "reaction_energy_eV": {"rev-vdW-DF2": 0.22, "r²SCAN+rVV10": 0.07, "optB88-vdW": 0.33, "RPBE": 0.31, "range": "0.26 eV, 112% of their mean size (0.26 eV without RPBE)", "signs": "agree"}, "rates": {"about": "By transition-state theory, at kT/h over the highest in free energy of the top and the two sides, with no tunnelling, diffusion or count of equivalent paths. Where two fragments meet, a constant is per site, and is to be multiplied by both coverages. The adsorbate's atoms vibrate harmonically on a rigid slab, with imaginary modes and those under 50 cm⁻¹ raised to that, which understates the entropy of what is loosely bound.", "°C": [200, 300, 400], "forward": {"rev-vdW-DF2_zero_point_change_to_the_top_eV": -0.13, "rev-vdW-DF2_prefactor_over_the_top_at_300_°C_per_s": "1.0e+13", "log10_rate_constant_per_s": {"rev-vdW-DF2": [5.3, 6.7, 7.7], "r²SCAN+rVV10": [6.3, 7.6, 8.4], "optB88-vdW": [4.1, 5.7, 6.8], "RPBE": [4.2, 5.8, 6.9], "range": [2.2, 1.9, 1.6], "range_without_RPBE": [2.2, 1.9, 1.6]}}, "backward": {"rev-vdW-DF2_zero_point_change_to_the_top_eV": 0.02, "rev-vdW-DF2_prefactor_over_the_top_at_300_°C_per_s": "8.9e+12", "log10_rate_constant_per_s": {"rev-vdW-DF2": [6.1, 7.3, 8.2], "r²SCAN+rVV10": [5.5, 6.8, 7.8], "optB88-vdW": [6.0, 7.3, 8.1], "RPBE": [5.9, 7.1, 8.0], "range": [0.6, 0.5, 0.4], "range_without_RPBE": [0.6, 0.5, 0.4]}}}, "in_rev-vdW-DF2": {"apart": {"CHCHCCHCH2CHC*": "C to 3 Pt; C to 1 Pt (×3); C to 2 Pt (×2)", "CCHCH2CHCCHC*": "C to 3 Pt (×2); C to 1 Pt (×3); C to 2 Pt", "H*": "H to 3 Pt"}, "along_the_path": {"before": {"eV_against_the_top_on_the_structures_mesh": -0.85, "parting_C12–H13_Å": 1.1, "bonded": "C to 3 Pt; C to 1 Pt (×3); C to 2 Pt (×2)"}, "top": {"eV_against_the_top_on_the_structures_mesh": 0.0, "parting_C12–H13_Å": 1.53, "bonded": "C to 3 Pt (×2); C to 1 Pt (×3); C to 2 Pt; H to 1 Pt"}, "after": {"eV_against_the_top_on_the_structures_mesh": -0.44, "parting_C12–H13_Å": 2.52, "bonded": "C to 3 Pt (×2); C to 1 Pt (×3); C to 2 Pt; H to 1 Pt"}}, "at_the_top": {"bonds_to_the_slab_Å": {"C1–Pt(s)": [1.96, 1.99, 2.12], "C2–Pt(s)": [2.19], "C7–Pt(s)": [2.13], "C9–Pt(s)": [2.04, 2.27], "C10–Pt(s)": [2.18], "C12–Pt(s)": [1.97, 2.06, 2.2], "H13–Pt(s)": [1.65]}, "own_bonds_Å": {"C1–C2": 1.41, "C2–C4": 1.51, "C4–C7": 1.52, "C7–C9": 1.47, "C9–C10": 1.44, "C10–C12": 1.44}, "bader_charge_e": -0.35, "bader_charges_e": {"C1": -0.24, "C2": -0.03, "C4": 0.06, "C7": -0.03, "C9": -0.13, "C10": -0.03, "C12": -0.23}, "work_function_eV": {"clean": 5.95, "with_it": 4.85}, "d_band_centre_of_the_bonded_atoms_when_clean_eV": -2.18, "largest_move_of_a_slab_atom_Å": 0.24, "wavenumbers_cm-1": "827i 196 217 296 336 351 376 410 437 445 472 479 532 589 594 648 739 839 842 860 890 970 997 1093 1133 1160 1181 1184 1262 1297 1340 1369 1405 1870 2853 2953 2970 3028 3034", "structure_Å": "C1 0.00 0.00 1.17; C2 -0.52 0.91 2.11; H3 -1.43 0.61 2.65; C4 0.32 1.94 2.82; H5 0.62 1.51 3.81; H6 -0.30 2.82 3.05; C7 1.59 2.40 2.11; H8 2.09 3.20 2.69; C9 2.52 1.37 1.62; C10 3.91 1.33 1.99; H11 4.30 1.96 2.79; C12 4.77 0.52 1.17; H13 6.17 0.62 1.78; Pt(s) 1.73 0.16 0.19; Pt(s) -0.65 -1.53 0.12; Pt(s) -1.05 1.48 0.06; Pt(s) 1.25 3.13 0.14; Pt(s) 3.87 2.12 -0.04; Pt(s) 4.23 -1.01 0.05; Pt(s) 6.56 0.81 0.19"}}, "run_times": ["a search for a fragment's poses with the learned potential PET-MAD (89 atoms): 652 s on 16 vCPUs (Intel Xeon).", "a search for a step's saddles with the learned potential PET-MAD (89 atoms): 1,568 s on 16 vCPUs (AMD EPYC).", "rev-vdW-DF2 search for a saddle and its ends in our DFT code, with the learned potential PET-MAD choosing the steps (89 atoms): 774 s on 16 vCPUs (Intel Xeon).", "rev-vdW-DF2 relaxation of a slab in our DFT code (76 atoms): 85 s on 16 vCPUs (Intel Xeon).", "rev-vdW-DF2 single point on a slab in our DFT code, with a search for lower electronic states, 3 runs (76 to 89 atoms): 26 to 644 s each on 16 vCPUs (AMD EPYC, Intel Xeon).", "r²SCAN+rVV10 single point on a slab in our DFT code, with a search for lower electronic states, 2 runs (76 to 89 atoms): 201 to 288 s each on 16 vCPUs (AMD EPYC).", "optB88-vdW single point on a slab in our DFT code, with a search for lower electronic states, 2 runs (76 to 89 atoms): 106 to 241 s each on 16 vCPUs (AMD EPYC, Intel Xeon).", "RPBE single point on a slab in our DFT code, with a search for lower electronic states, 2 runs (76 to 89 atoms): 88 to 146 s each on 16 vCPUs (Intel Xeon).", "searches for saddles and their ends with a learned potential, and not DFT (89 atoms): 14 s on one shared H100.", "rev-vdW-DF2 force constants of an adsorbate by finite differences in our DFT code, 3 runs (89 atoms): 837 to 1,357 s each on 16 vCPUs (AMD EPYC, Intel Xeon)."]}